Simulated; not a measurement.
{"formula": "C4H6N7NaO2", "space_group": "P2_1/c", "property": "band gap", "method": {"name": "HSE06, without phonons or spin–orbit coupling, but for the values that name the coupling", "program": "dft", "known_error": "In our tests on crystals other than halides to which it gave 4 to 6 eV, HSE06 missed 14 measured band gaps by 0.4 eV on average, nearly always too narrow, and 28 edges of absorption by as much, either way."}, "notes": ["HSE06's band edges were sought on its k-mesh, at points where the ground state's bands lie at or near their edges, and where its own levels pointed to a narrower gap. So a place that symmetry doesn't fix is usually taken from those bands, and is only rough.", "Coordinates of k are in the reciprocal axes of the conventional cell."], "structure": {"cell": {"a": 7.972, "b": 6.94, "c": 14.892, "beta": 114.51}, "sites": [["Na", "4e", 0.1019, 0.2459, 0.0211], ["C", "4e", 0.2726, 0.1119, 0.87], ["C", "4e", 0.3309, 0.6735, 0.9516], ["C", "4e", 0.3659, 0.0028, 0.7351], ["C", "4e", 0.4754, 0.7356, 0.5356], ["O", "4e", 0.1113, 0.9475, 0.1077], ["O", "4e", 0.3429, 0.1375, 0.6618], ["N", "4e", 0.074, 0.5557, 0.8543], ["N", "4e", 0.1619, 0.6301, 0.9447], ["N", "4e", 0.1846, 0.5544, 0.8092], ["N", "4e", 0.3512, 0.1991, 0.9567], ["N", "4e", 0.3477, 0.6283, 0.8686], ["N", "4e", 0.3915, 0.0951, 0.8283], ["N", "4e", 0.4458, 0.6742, 0.6121], ["H", "4e", 0.1357, 0.5369, 0.6776], ["H", "4e", 0.1328, 0.0606, 0.8349], ["H", "4e", 0.2283, 0.6045, 0.6104], ["H", "4e", 0.2429, 0.5859, 0.2145], ["H", "4e", 0.4584, 0.1389, 0.6507], ["H", "4e", 0.4874, 0.5866, 0.2509]], "relaxed_in": "r²SCAN+rVV10", "starting_structure": "a measured one from the Crystallography Open Database"}, "values": {"band_gap_eV": 5.03, "gap_type": "indirect", "valence_top_at": "zone-boundary point k = (0, 0.5, 0)", "conduction_bottom_at": "Γ", "least_direct_gap_eV": 5.15, "least_direct_gap_at": "near k = (0, 0.33, 0)", "band_gap_with_spin_orbit_eV": 5.03}, "ground_state": {"method": "r²SCAN+rVV10", "program": "dft", "energy_above_hull_meV_per_atom": 222, "band_gap_eV": 4.12, "magnetic_order": "none"}, "notes_on_the_results": {"notes": ["Spin–orbit coupling doesn't change the gap in r²SCAN on this structure, and so is taken not to change HSE06's."]}, "run_times": {"this_property": ["HSE06 single point with band energies (80 atoms, 8 k-points, bands at 6 k-points): 35 s on 32 vCPUs (AMD EPYC).", "r²SCAN single point, 2 runs (80 atoms): 11 s (18 k-points) and 20 s (60 k-points) on 16 vCPUs (AMD EPYC).", "r²SCAN single point with band energies, 6 runs (80 atoms, 18 k-points): from 12 s (bands at 10 k-points) to 35 s (bands at 67 k-points) on 16 vCPUs (AMD EPYC), summing to 2.2 min.", "r²SCAN+SOC single point with band energies (80 atoms, 18 k-points, with a search for the band edges over many further k-points): 44 s on 16 vCPUs (AMD EPYC).", "Together these used 74 vCPU-minutes.", "Of these, the runs added for a study of the band edges with spin–orbit coupling (methods run: r²SCAN, r²SCAN+SOC) used 55 vCPU-minutes.", "A calculation may also rest on runs that weren't added for it."]}}